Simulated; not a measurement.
{"formula": "YFe2Co9", "space_group": "P4/mbm", "property": "relaxed structure and formation energy", "method": {"name": "r²SCAN", "program": "dft", "known_error": "On magnetic metals in our tests, it missed measured formation enthalpies by 0.08 eV per atom and volumes by 2% on average. Its competing phases and elements may have used any of our builds. Put on one zero, their energies agreed within 0.13 meV per atom in nine of ten, but about one magnetic run in fifty ended in another state."}, "notes": ["A learned potential took the relaxation's first steps, and DFT finished it. No distortion of lower symmetry was looked for, except any that an order of spins or orbitals brings, so the crystal may be unstable against one.", "The hull is built from a list of measured and predicted phases of these elements, in the same method. Most of those were relaxed by a learned potential and then loosely by DFT, which in a few left the potential's cell as it was.", "In our tests the cohesive energies of 22 transition metals missed by 0.4 eV per atom on average, and a compound carries its elements' errors in proportion.", "The states at the Fermi level are averaged over about 0.1 eV.", "A label such as Co1 counts that element's sites, in the structure's order.", "The formation energy is relative to hcp Y (ferromagnetic in r²SCAN, unlike the real metal; the moments lower that metal by about 40 meV per Y atom), ferromagnetic bcc Fe and ferromagnetic fcc Co (lower in r²SCAN than its usual form).", "Our list of phases has no other structure of this formula, so none was compared.", "r²SCAN puts the magnetic metals Cr, Fe and Co too low in energy beside many of their compounds, so one that has been made can seem unstable, most of all where that element is among its competing phases. In our tests, the formation energies of CoSb, Co₂P, Zr₂Co, HfCo₂, FeGe, FeSi and Cr₃Si lay about 0.1 to 0.2 eV per atom above measured ones, but those of Pt's alloys with Cr or Fe (CrPt₃, FePt, FePt₃ and Fe₃Pt) lay about as far below.", "r²SCAN can give a metal moments that are too large, or that the real one lacks, and can choose the wrong order."], "values": {"formation_energy_eV_per_atom": -0.069, "energy_above_hull_meV_per_atom": 56, "cohesive_energy_eV_per_atom": 4.73, "band_gap_eV": 0.0, "states_at_fermi_level_per_eV_per_atom": 0.9, "unenhanced_sommerfeld_coefficient_mJ_per_K2_per_mol_of_atoms": 2.13, "density_g_per_cm3": 8.12, "volume_Å3_per_atom": 12.46, "magnetic_order": "ferromagnetic", "kind_of_order_is_decided_in_this_method": true, "net_moment_μB_per_formula_unit": 21.01, "dimensions_of_bonding": 3, "is_polar": false, "nearest_neighbours_Å": {"Co–Co": 2.21, "Fe–Co": 2.58, "Y–Co": 2.95}, "neighbours": {"Y": "16 Co (8 at 2.95 and 8 at 3.14 Å) and 4 Fe at 3.20 Å", "Fe": "12 Co at 2.58 to 2.74 Å, 1 Fe at 2.62 Å and 2 Y at 3.20 Å", "Co1": "8 Co (4 at 2.35 and 4 at 2.36 Å) and 4 Fe at 2.69 Å [icosahedron]", "Co2": "8 Co at 2.35 to 2.54 Å, 2 Fe at 2.74 Å and 2 Y at 2.95 Å [distorted icosahedron]", "Co3": "7 Co at 2.21 to 2.48 Å, 3 Fe (1 at 2.58 and 2 at 2.64 Å) and 2 Y at 3.14 Å [icosahedron]"}, "lowest_mixture_of_other_formulas": [{"formula": "YCo11", "space_group": "I4_1/amd", "share_of_atoms": 0.52, "formation_energy_eV_per_atom": -0.06, "structure_is_from": "our own calculations"}, {"formula": "FeCo", "space_group": "Pm-3m", "share_of_atoms": 0.333, "formation_energy_eV_per_atom": -0.219, "structure_is_from": "the Materials Project"}, {"formula": "Y3Co8", "space_group": "Im-3m", "share_of_atoms": 0.147, "formation_energy_eV_per_atom": -0.14, "structure_is_by_analogy": true}], "energy_above_that_mixture_meV_per_atom": 56}, "structure": {"cell": {"a": 7.983, "c": 4.691}, "sites": [["Y", "2a", 0, 0, 0], ["Fe", "4g", 0.1161, 0.6161, 0], ["Co", "2c", 0, 0.5, 0.5], ["Co", "8j", 0.0679, 0.7858, 0.5], ["Co", "8k", 0.3222, 0.8222, 0.2356]], "relaxed_in": "r²SCAN", "before_relaxation": {"source": "a calculated one from the Alexandria database", "space_group": "P4/mbm", "cell": {"a": 8.018, "c": 4.683}, "sites": [["Y", "2a", 0, 0, 0], ["Fe", "4g", 0.1153, 0.6153, 0], ["Co", "2c", 0, 0.5, 0.5], ["Co", "8j", 0.0652, 0.7862, 0.5], ["Co", "8k", 0.3212, 0.8212, 0.235]]}}, "notes_on_the_results": {"notes": ["The relaxed crystal is itself among the listed phases, one from Alexandria."]}, "run_times": {"relaxation_and_ground_state": ["The learned potential PET-OMat, first guess at the structure, which DFT may not use (24 atoms): 17 s on 4 vCPUs (Intel Xeon).", "r²SCAN single point, 21 runs (24 atoms): from 16 s (160 k-points, light settings) to 6.9 min (160 k-points, spin-polarised, light settings) on 4 vCPUs, summing to 39 min.", "r²SCAN single point (24 atoms, 160 k-points, spin-polarised, light settings): 21 s on 16 vCPUs (Intel Xeon 6975P-C).", "r²SCAN single point (48 atoms, 80 k-points, spin-polarised, light settings): 7 s on one H100 GPU.", "r²SCAN relaxation, 3 runs (24 atoms, 128 k-points, spin-polarised): from 2.1 min (6 steps) to 3.3 min (9 steps) on 4 vCPUs, summing to 8.7 min.", "r²SCAN relaxation (24 atoms, 300 k-points, spin-polarised, 5 steps): 58 s on 16 vCPUs (AMD EPYC).", "r²SCAN single point with band energies (24 atoms, 300 k-points, bands at 98 k-points, spin-polarised): 7.6 min on 4 vCPUs (Intel Xeon Platinum 8375C).", "Together these used 4.1 vCPU-hours and 7 s of an H100."]}}